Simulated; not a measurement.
{"formula": "NbHSe2", "space_group": "R3m", "property": "relaxed structure and formation energy", "method": {"name": "r²SCAN+rVV10", "program": "dft", "known_error": "On layered crystals in our tests, it missed measured formation enthalpies by 0.08 eV per atom and volumes by 1.9% on average. Its competing phases and elements may have used any of our builds. Put on one zero, their energies agreed within 0.13 meV per atom in nine of ten, but about one magnetic run in fifty ended in another state."}, "notes": ["A learned potential took the relaxation's first steps, and DFT finished it. No distortion of lower symmetry was looked for, except any that an order of spins or orbitals brings, so the crystal may be unstable against one.", "The hull is built from a list of measured and predicted phases of these elements, in the same method. Most of those were relaxed by a learned potential and then loosely by DFT, which in a few left the potential's cell as it was.", "In our tests the cohesive energies of 22 transition metals missed by 0.4 eV per atom on average, and a compound carries its elements' errors in proportion.", "The formation energy leaves out zero-point energy, which matters with so much hydrogen.", "A label such as Se1 counts that element's sites, in the structure's order.", "The formation energy is relative to bcc Nb, H₂ molecules and trigonal Se.", "Our list of phases has no other structure of this formula, so none was compared.", "The gap in r²SCAN+rVV10 is typically 20 to 30% too narrow, by our tests."], "values": {"formation_energy_eV_per_atom": -0.883, "energy_above_hull_meV_per_atom": 0, "cohesive_energy_eV_per_atom": 4.51, "band_gap_eV": 1.55, "gap_is_direct": false, "least_direct_gap_eV": 2.16, "density_g_per_cm3": 6.16, "volume_Å3_per_atom": 16.96, "magnetic_order": "none", "dimensions_of_bonding": 2, "is_polar": true, "nearest_neighbours_Å": {"Nb–H": 1.98, "H–Se": 2.64, "Nb–Se": 2.64}, "neighbours": {"Nb": "3 H at 1.98 Å and 6 Se at 2.64 Å", "H": "3 Nb at 1.98 Å", "Se1": "3 H at 2.64 Å and 3 Nb at 2.64 Å", "Se2": "3 Nb at 2.64 Å"}, "shortest_distances_of_other_pairs_Å": {"Nb–Nb": 3.42}, "lowest_mixture_of_other_formulas": [{"formula": "Nb2HSe4", "space_group": "Pmma", "share_of_atoms": 0.875, "formation_energy_eV_per_atom": -0.946, "structure_is_from": "our own calculations"}, {"formula": "H2", "space_group": "I4/mmm", "share_of_atoms": 0.125, "formation_energy_eV_per_atom": -0.004, "structure_is_from": "the Materials Project"}], "energy_above_that_mixture_meV_per_atom": -54}, "structure": {"cell": {"a": 3.424, "c": 20.055}, "sites": [["Nb", "3a", 0, 0, 0], ["H", "3a", 0, 0, 0.3331], ["Se", "3a", 0, 0, 0.5792], ["Se", "3a", 0, 0, 0.754]], "relaxed_in": "r²SCAN+rVV10", "before_relaxation": {"source": "a calculated one from the Alexandria database", "space_group": "R3m", "cell": {"a": 3.442, "c": 21.302}, "sites": [["Nb", "3a", 0, 0, 0], ["H", "3a", 0, 0, 0.3334], ["Se", "3a", 0, 0, 0.5835], ["Se", "3a", 0, 0, 0.7498]]}}, "notes_on_the_results": {"notes": ["Through its 3 H and 6 Se, Nb shares faces with 6 Nb.", "The strongest bonds, judged by their lengths, form layers, and the shortest contact between those is Se–Se at 3.74 Å.", "No moments survive from a start with parallel spins.", "The band gap is indirect, from a point near k = (0.03, 0.03, 1.5) to a point near k = (0.18, 0.18, 0). The least direct gap lies at the zone-boundary point k = (0, 0, 1.5). Here k is in the reciprocal axes of the conventional cell."]}, "run_times": {"relaxation_and_ground_state": ["The learned potential PET-MAD, first guess at the structure, which DFT may not use (4 atoms): 11 s on 4 vCPUs (Intel Xeon).", "r²SCAN+rVV10 single point (4 atoms, 196 k-points, spin-polarised): 11 s on 4 vCPUs (Intel Xeon).", "r²SCAN+rVV10 relaxation, 2 runs (4 atoms): 17 s (196 k-points, 7 steps) and 18 s (578 k-points, 5 steps) on 4 vCPUs (Intel Xeon).", "r²SCAN+rVV10 single point with band energies, 2 runs (4 atoms, 196 k-points): 8 s (bands at 89 k-points) and 10 s (bands at 43 k-points) on 4 vCPUs (Intel Xeon).", "Together these used 5.0 vCPU-minutes."]}}